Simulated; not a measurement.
{"material": "amorphous La₁O₀.₉₁N₀.₃₉ on GaN", "family": "amorphous insulators on GaN and silicon carbide", "design": {"channel": "GaN", "host": "La", "guest": null, "share": 0.3, "nitrogen": 0.3}, "what": "one periodic stack of amorphous La₁O₀.₉₁N₀.₃₉ and GaN(0001), with two interfaces", "formula": "Ga120La43H18N139O45", "method": "Quenched from the melt with the learned potential PET-MAD, and partly relaxed in r²SCAN with the channel's inner planes held. The barriers use this stack's line-up, HSE06 edges for the channel, and dielectric-dependent PBE0 edges for the vibrating glass. The channel is two mirrored halves, whose backs are capped with hydrogen and face each other across a gap.", "check_against_measurements": {"summary": "Barriers for holes were compared with 18 photoemission values from three groups, mostly of simple oxides on GaN. A change of insulator within one group's values was 0.63 eV off, against 1.03 eV for predicting no change, but among the metal oxides alone it was hardly better than predicting no change. Barriers for electrons failed the same check (1.6 eV off, no better than no change), and oxynitrides, the interface's own dipole and the other properties are unchecked.", "properties": {"barrier for holes": {"bar": "missed, with an error in a change of 0.63 eV, where 0.5 was allowed and predicting no change gives 1.03", "least_change_taken_as_resolved": "0.65 eV"}}, "failed": {"barrier for electrons": "an error in a change of 1.63 eV, against a bar of 0.50 and 1.60 for predicting no change"}}, "known_limit": "Against 12 measured cases on GaN and SiC, ten of this method's conduction edges were within about 0.8 eV, as often high as low. MgO's was about 3 eV too low, and that of an oxide of Al and Ti 1.5 eV too high. So a change in the barrier for electrons between insulators was no better than predicting none.", "caveats": ["By our own rule, a cell is partly crystallised if its cations' strongest Bragg peak is over half a perfect crystal's. Glassy ones have 0.15 to 0.4 of it, and some lie between.", "The hybrid's gaps of these glasses can miss those of real films by about 2 eV either way. Silica's is 9.9 eV against a measured 8.9 (Afanas'ev and Stesmans, 2000), and MgO's barriers on GaN are 2.3 eV for holes and 0.1 for electrons, against a measured 1.2 and 2.8 (Supardan and colleagues, 2019)."], "against_photoemission": "This very pair wasn't compared. In the check's La₂O₃ on GaN, the barrier for holes is 0.97 eV below one group's measured value. Nitrogen moves the valence edge, and this design may miss by another amount.", "quench_ps": 13.8, "partly_crystallised": false, "strongest_bragg_peak_of_the_cations": 0.22, "barriers_ev": {"electrons": 0.678, "holes": -1.035}, "r2scan_gap_at_one_k_point_ev": 1.291, "largest_force_left_ev_angstrom": 0.463, "structure_from_learned_potential": {"lattice_angstrom": [[9.567, 5.524, 0.0], [-9.567, 5.524, 0.0], [0.0, 0.0, 50.237]], "sites_fractional": [["Ga", 0.0089, 0.5099, 0.559], ["Ga", 0.1609, 0.8553, 0.5591], ["Ga", 0.0119, 0.9912, 0.5585], ["Ga", 0.1809, 0.3315, 0.5582], ["Ga", 0.3393, 0.6729, 0.5618], ["Ga", 0.3247, 0.1777, 0.5547], ["Ga", 0.4764, 0.4745, 0.5581], ["Ga", 0.6771, 0.8253, 0.5608], ["Ga", 0.4975, 0.0058, 0.5591], ["Ga", 0.6681, 0.3327, 0.5595], ["Ga", 0.8281, 0.6572, 0.5496], ["Ga", 0.8312, 0.1589, 0.5618], ["N", 0.1751, 0.6835, 0.5483], ["N", 0.3337, 0.0091, 0.5452], ["N", 0.1557, 0.1618, 0.5424], ["N", 0.3316, 0.5089, 0.5449], ["N", 0.5095, 0.8379, 0.5488], ["N", 0.5051, 0.3303, 0.5434], ["N", 0.6546, 0.6501, 0.547], ["N", 0.8403, 0.9958, 0.548], ["N", 0.6704, 0.1668, 0.5466], ["N", 0.8363, 0.4942, 0.5448], ["N", 0.9897, 0.823, 0.5419], ["N", 0.0053, 0.3338, 0.5497], ["Ga", 0.1689, 0.6698, 0.508], ["Ga", 0.334, 0.001, 0.5065], ["Ga", 0.165, 0.1661, 0.5048], ["Ga", 0.3327, 0.5017, 0.5064], ["Ga", 0.501, 0.8338, 0.5082], ["Ga", 0.5016, 0.3332, 0.5056], ["Ga", 0.6628, 0.665, 0.5063], ["Ga", 0.8348, 0.0001, 0.508], ["Ga", 0.6672, 0.1665, 0.5075], ["Ga", 0.8334, 0.4966, 0.5057], ["Ga", 0.001, 0.8342, 0.5043], ["Ga", 0.0005, 0.3324, 0.5082], ["N", 0.0, 0.5, 0.4941], ["N", 0.1667, 0.8333, 0.4941], ["N", 0.0, 0.0, 0.4941], ["N", 0.1667, 0.3333, 0.4941], ["N", 0.3333, 0.6667, 0.4941], ["N", 0.3333, 0.1667, 0.4941], ["N", 0.5, 0.5, 0.4941], ["N", 0.6667, 0.8333, 0.4941], ["N", 0.5, 0.0, 0.4941], ["N", 0.6667, 0.3333, 0.4941], ["N", 0.8333, 0.6667, 0.4941], ["N", 0.8333, 0.1667, 0.4941], ["Ga", 0.0, 0.5, 0.4551], ["Ga", 0.1667, 0.8333, 0.4551], ["Ga", 0.0, 0.0, 0.4551], ["Ga", 0.1667, 0.3333, 0.4551], ["Ga", 0.3333, 0.6667, 0.4551], ["Ga", 0.3333, 0.1667, 0.4551], ["Ga", 0.5, 0.5, 0.4551], ["Ga", 0.6667, 0.8333, 0.4551], ["Ga", 0.5, 0.0, 0.4551], ["Ga", 0.6667, 0.3333, 0.4551], ["Ga", 0.8333, 0.6667, 0.4551], ["Ga", 0.8333, 0.1667, 0.4551], ["N", 0.1667, 0.6667, 0.4424], ["N", 0.3333, 1.0, 0.4424], ["N", 0.1667, 0.1667, 0.4424], ["N", 0.3333, 0.5, 0.4424], ["N", 0.5, 0.8333, 0.4424], ["N", 0.5, 0.3333, 0.4424], ["N", 0.6667, 0.6667, 0.4424], ["N", 0.8333, 1.0, 0.4424], ["N", 0.6667, 0.1667, 0.4424], ["N", 0.8333, 0.5, 0.4424], ["N", 0.0, 0.8333, 0.4424], ["N", 1.0, 0.3333, 0.4424], ["Ga", 0.1667, 0.6667, 0.4034], ["Ga", 0.3333, 1.0, 0.4034], ["Ga", 0.1667, 0.1667, 0.4034], ["Ga", 0.3333, 0.5, 0.4034], ["Ga", 0.5, 0.8333, 0.4034], ["Ga", 0.5, 0.3333, 0.4034], ["Ga", 0.6667, 0.6667, 0.4034], ["Ga", 0.8333, 1.0, 0.4034], ["Ga", 0.6667, 0.1667, 0.4034], ["Ga", 0.8333, 0.5, 0.4034], ["Ga", 0.0, 0.8333, 0.4034], ["Ga", 1.0, 0.3333, 0.4034], ["N", 0.0, 0.5, 0.3907], ["N", 0.1667, 0.8333, 0.3907], ["N", 0.0, 0.0, 0.3907], ["N", 0.1667, 0.3333, 0.3907], ["N", 0.3333, 0.6667, 0.3907], ["N", 0.3333, 0.1667, 0.3907], ["N", 0.5, 0.5, 0.3907], ["N", 0.6667, 0.8333, 0.3907], ["N", 0.5, 0.0, 0.3907], ["N", 0.6667, 0.3333, 0.3907], ["N", 0.8333, 0.6667, 0.3907], ["N", 0.8333, 0.1667, 0.3907], ["Ga", 0.0, 0.5, 0.3517], ["Ga", 0.1667, 0.8333, 0.3517], ["Ga", 0.0, 0.0, 0.3517], ["Ga", 0.1667, 0.3333, 0.3517], ["Ga", 0.3333, 0.6667, 0.3517], ["Ga", 0.3333, 0.1667, 0.3517], ["Ga", 0.5, 0.5, 0.3517], ["Ga", 0.6667, 0.8333, 0.3517], ["Ga", 0.5, 0.0, 0.3517], ["Ga", 0.6667, 0.3333, 0.3517], ["Ga", 0.8333, 0.6667, 0.3517], ["Ga", 0.8333, 0.1667, 0.3517], ["N", 0.1667, 0.6667, 0.339], ["N", 0.3333, 1.0, 0.339], ["N", 0.1667, 0.1667, 0.339], ["N", 0.3333, 0.5, 0.339], ["N", 0.5, 0.8333, 0.339], ["N", 0.5, 0.3333, 0.339], ["N", 0.6667, 0.6667, 0.339], ["N", 0.8333, 1.0, 0.339], ["N", 0.6667, 0.1667, 0.339], ["N", 0.8333, 0.5, 0.339], ["N", 0.0, 0.8333, 0.339], ["N", 1.0, 0.3333, 0.339], ["H", 0.3333, 1.0, 0.3187], ["H", 0.1667, 0.1667, 0.3187], ["H", 0.3333, 0.5, 0.3187], ["H", 0.5, 0.8333, 0.3187], ["H", 0.6667, 0.6667, 0.3187], ["H", 0.6667, 0.1667, 0.3187], ["H", 0.8333, 0.5, 0.3187], ["H", 0.0, 0.8333, 0.3187], ["H", 1.0, 0.3333, 0.3187], ["Ga", 0.0216, 0.4995, 0.9998], ["Ga", 0.1727, 0.8318, 0.9993], ["Ga", 0.0064, 0.0029, 0.9987], ["Ga", 0.1726, 0.3558, 0.0025], ["Ga", 0.3196, 0.6484, 0.0003], ["Ga", 0.3379, 0.1733, 0.9984], ["Ga", 0.5068, 0.4939, 0.0017], ["Ga", 0.6685, 0.8335, 0.0008], ["Ga", 0.5031, 0.9998, 0.0063], ["Ga", 0.6795, 0.3316, 0.996], ["Ga", 0.8408, 0.6665, 0.007], ["Ga", 0.8477, 0.1662, 0.9957], ["N", 0.17, 0.6707, 0.0147], ["N", 0.3355, 0.0038, 0.0119], ["N", 0.1709, 0.1768, 0.011], ["N", 0.3482, 0.5033, 0.0155], ["N", 0.4933, 0.825, 0.0116], ["N", 0.5109, 0.3286, 0.0124], ["N", 0.6722, 0.6665, 0.013], ["N", 0.8376, 0.9979, 0.0122], ["N", 0.676, 0.1633, 0.0113], ["N", 0.846, 0.5001, 0.0111], ["N", 0.0079, 0.8366, 0.0125], ["N", 0.9966, 0.3292, 0.0146], ["Ga", 0.1666, 0.667, 0.0526], ["Ga", 0.3322, 0.0008, 0.052], ["Ga", 0.1674, 0.1685, 0.051], ["Ga", 0.335, 0.5003, 0.0532], ["Ga", 0.4984, 0.8303, 0.0521], ["Ga", 0.5014, 0.3319, 0.0512], ["Ga", 0.6657, 0.6664, 0.0526], ["Ga", 0.8347, 0.0013, 0.0511], ["Ga", 0.6707, 0.1687, 0.0513], ["Ga", 0.8348, 0.4974, 0.0516], ["Ga", 0.0027, 0.8358, 0.0523], ["Ga", 0.9986, 0.3321, 0.0525], ["N", 0.0, 0.5, 0.0644], ["N", 0.1667, 0.8333, 0.0644], ["N", 0.0, 0.0, 0.0644], ["N", 0.1667, 0.3333, 0.0644], ["N", 0.3333, 0.6667, 0.0644], ["N", 0.3333, 0.1667, 0.0644], ["N", 0.5, 0.5, 0.0644], ["N", 0.6667, 0.8333, 0.0644], ["N", 0.5, 0.0, 0.0644], ["N", 0.6667, 0.3333, 0.0644], ["N", 0.8333, 0.6667, 0.0644], ["N", 0.8333, 0.1667, 0.0644], ["Ga", 0.0, 0.5, 0.1034], ["Ga", 0.1667, 0.8333, 0.1034], ["Ga", 0.0, 0.0, 0.1034], ["Ga", 0.1667, 0.3333, 0.1034], ["Ga", 0.3333, 0.6667, 0.1034], ["Ga", 0.3333, 0.1667, 0.1034], ["Ga", 0.5, 0.5, 0.1034], ["Ga", 0.6667, 0.8333, 0.1034], ["Ga", 0.5, 0.0, 0.1034], ["Ga", 0.6667, 0.3333, 0.1034], ["Ga", 0.8333, 0.6667, 0.1034], ["Ga", 0.8333, 0.1667, 0.1034], ["N", 0.1667, 0.6667, 0.1161], ["N", 0.3333, 1.0, 0.1161], ["N", 0.1667, 0.1667, 0.1161], ["N", 0.3333, 0.5, 0.1161], ["N", 0.5, 0.8333, 0.1161], ["N", 0.5, 0.3333, 0.1161], ["N", 0.6667, 0.6667, 0.1161], ["N", 0.8333, 1.0, 0.1161], ["N", 0.6667, 0.1667, 0.1161], ["N", 0.8333, 0.5, 0.1161], ["N", 0.0, 0.8333, 0.1161], ["N", 1.0, 0.3333, 0.1161], ["Ga", 0.1667, 0.6667, 0.1551], ["Ga", 0.3333, 1.0, 0.1551], ["Ga", 0.1667, 0.1667, 0.1551], ["Ga", 0.3333, 0.5, 0.1551], ["Ga", 0.5, 0.8333, 0.1551], ["Ga", 0.5, 0.3333, 0.1551], ["Ga", 0.6667, 0.6667, 0.1551], ["Ga", 0.8333, 1.0, 0.1551], ["Ga", 0.6667, 0.1667, 0.1551], ["Ga", 0.8333, 0.5, 0.1551], ["Ga", 0.0, 0.8333, 0.1551], ["Ga", 1.0, 0.3333, 0.1551], ["N", 0.0, 0.5, 0.1678], ["N", 0.1667, 0.8333, 0.1678], ["N", 0.0, 0.0, 0.1678], ["N", 0.1667, 0.3333, 0.1678], ["N", 0.3333, 0.6667, 0.1678], ["N", 0.3333, 0.1667, 0.1678], ["N", 0.5, 0.5, 0.1678], ["N", 0.6667, 0.8333, 0.1678], ["N", 0.5, 0.0, 0.1678], ["N", 0.6667, 0.3333, 0.1678], ["N", 0.8333, 0.6667, 0.1678], ["N", 0.8333, 0.1667, 0.1678], ["Ga", 0.0, 0.5, 0.2068], ["Ga", 0.1667, 0.8333, 0.2068], ["Ga", 0.0, 0.0, 0.2068], ["Ga", 0.1667, 0.3333, 0.2068], ["Ga", 0.3333, 0.6667, 0.2068], ["Ga", 0.3333, 0.1667, 0.2068], ["Ga", 0.5, 0.5, 0.2068], ["Ga", 0.6667, 0.8333, 0.2068], ["Ga", 0.5, 0.0, 0.2068], ["Ga", 0.6667, 0.3333, 0.2068], ["Ga", 0.8333, 0.6667, 0.2068], ["Ga", 0.8333, 0.1667, 0.2068], ["N", 0.1667, 0.6667, 0.2195], ["N", 0.3333, 1.0, 0.2195], ["N", 0.1667, 0.1667, 0.2195], ["N", 0.3333, 0.5, 0.2195], ["N", 0.5, 0.8333, 0.2195], ["N", 0.5, 0.3333, 0.2195], ["N", 0.6667, 0.6667, 0.2195], ["N", 0.8333, 1.0, 0.2195], ["N", 0.6667, 0.1667, 0.2195], ["N", 0.8333, 0.5, 0.2195], ["N", 0.0, 0.8333, 0.2195], ["N", 1.0, 0.3333, 0.2195], ["H", 0.3333, 1.0, 0.2398], ["H", 0.1667, 0.1667, 0.2398], ["H", 0.3333, 0.5, 0.2398], ["H", 0.5, 0.8333, 0.2398], ["H", 0.6667, 0.6667, 0.2398], ["H", 0.6667, 0.1667, 0.2398], ["H", 0.8333, 0.5, 0.2398], ["H", 0.0, 0.8333, 0.2398], ["H", 1.0, 0.3333, 0.2398], ["O", 0.4646, 0.9425, 0.8518], ["La", 0.9661, 0.9717, 0.6227], ["O", 0.6551, 0.8315, 0.9646], ["N", 0.4286, 0.934, 0.7588], ["O", 0.1382, 0.0142, 0.8551], ["O", 0.0502, 0.4299, 0.9053], ["La", 0.9012, 0.0153, 0.7543], ["La", 0.9518, 0.4638, 0.8643], ["La", 0.4409, 0.9867, 0.8033], ["O", 0.0053, 0.542, 0.5951], ["La", 0.9694, 0.6709, 0.8041], ["La", 0.3008, 0.673, 0.687], ["La", 0.5383, 0.3569, 0.8065], ["O", 0.7375, 0.4105, 0.8901], ["O", 0.0267, 0.9895, 0.9624], ["N", 0.181, 0.805, 0.7002], ["O", 0.9295, 0.8832, 0.796], ["N", 0.0494, 0.8512, 0.649], ["O", 0.2502, 0.5992, 0.7334], ["O", 0.7099, 0.8029, 0.5971], ["O", 0.7432, 0.0562, 0.9004], ["La", 0.7503, 0.5727, 0.7446], ["O", 0.7415, 0.9456, 0.6512], ["La", 0.7463, 0.8133, 0.6946], ["N", 0.3708, 0.7002, 0.9077], ["O", 0.5252, 0.3728, 0.7367], ["N", 0.6611, 0.3583, 0.5968], ["La", 0.163, 0.6403, 0.9324], ["La", 0.9612, 0.6461, 0.6763], ["La", 0.1404, 0.0616, 0.8093], ["La", 0.4303, 0.2016, 0.6106], ["N", 0.0688, 0.1115, 0.9084], ["La", 0.2889, 0.4329, 0.6273], ["N", 0.7075, 0.3322, 0.9595], ["O", 0.4441, 0.6256, 0.7921], ["O", 0.519, 0.6046, 0.8598], ["N", 0.1836, 0.5016, 0.9732], ["La", 0.5712, 0.8401, 0.8779], ["La", 0.2738, 0.2525, 0.7484], ["La", 0.5697, 0.1852, 0.7452], ["La", 0.6922, 0.777, 0.8088], ["N", 0.3294, 0.3252, 0.5839], ["N", 0.5363, 0.8112, 0.7018], ["O", 0.1981, 0.8736, 0.8119], ["N", 0.3562, 0.1733, 0.7835], ["O", 0.1099, 0.7737, 0.9041], ["O", 0.1626, 0.2969, 0.8451], ["La", 0.0276, 0.4502, 0.7526], ["La", 0.4811, 0.7534, 0.7501], ["O", 0.3495, 0.6695, 0.5995], ["O", 0.9332, 0.6562, 0.8515], ["La", 0.8401, 0.958, 0.9354], ["O", 0.1893, 0.6051, 0.8513], ["O", 0.8023, 0.1371, 0.5985], ["O", 0.7831, 0.4608, 0.6486], ["La", 0.495, 0.6453, 0.9398], ["La", 0.5245, 0.3253, 0.9355], ["La", 0.2174, 0.4728, 0.8106], ["La", 0.1914, 0.9745, 0.9319], ["O", 0.4652, 0.0076, 0.5956], ["O", 0.1016, 0.5798, 0.6493], ["O", 0.795, 0.3538, 0.7432], ["O", 0.1888, 0.8144, 0.9634], ["La", 0.6599, 0.0391, 0.6861], ["N", 0.4075, 0.1263, 0.9034], ["La", 0.1898, 0.8602, 0.7451], ["La", 0.2985, 0.2167, 0.8766], ["O", 0.4961, 0.4785, 0.9655], ["O", 0.7142, 0.979, 0.7894], ["N", 0.0809, 0.2619, 0.7752], ["N", 0.1137, 0.9519, 0.5881], ["O", 0.3241, 0.1755, 0.9614], ["La", 0.5937, 0.1704, 0.873], ["O", 0.776, 0.8662, 0.8544], ["O", 0.2655, 0.4508, 0.6726], ["O", 0.4794, 0.2508, 0.8466], ["La", 0.8665, 0.3587, 0.6204], ["N", 0.7408, 0.5978, 0.6974], ["La", 0.2039, 0.8357, 0.8619], ["La", 0.1871, 0.7533, 0.6187], ["O", 0.1028, 0.2034, 0.6384], ["O", 0.2786, 0.1972, 0.6978], ["La", 0.6886, 0.5521, 0.6203], ["O", 0.6872, 0.7372, 0.9105], ["La", 0.2874, 0.5068, 0.8794], ["La", 0.5825, 0.9037, 0.6169], ["O", 0.3563, 0.3998, 0.9139], ["O", 0.1101, 0.0205, 0.7455], ["La", 0.8426, 0.224, 0.804], ["O", 0.6342, 0.2192, 0.7954], ["N", 0.8728, 0.0773, 0.7083], ["O", 0.7236, 0.7756, 0.7431], ["O", 0.3871, 0.8801, 0.6502], ["La", 0.9466, 0.0946, 0.8685], ["La", 0.5354, 0.3757, 0.6863], ["La", 0.0976, 0.2232, 0.684], ["O", 0.9918, 0.652, 0.7569], ["La", 0.7345, 0.6331, 0.8754], ["O", 0.7237, 0.581, 0.7956], ["La", 0.8271, 0.2761, 0.9294], ["La", 0.2779, 0.9941, 0.6756], ["N", 0.9085, 0.1795, 0.9598], ["La", 0.1589, 0.2649, 0.9442], ["N", 0.0068, 0.4697, 0.8015], ["O", 0.5371, 0.1621, 0.6952], ["O", 0.8308, 0.2276, 0.8502], ["N", 0.4794, 0.3958, 0.6383]]}, "structure_after_r2scan": {"lattice_angstrom": [[9.567, 5.524, 0.0], [-9.567, 5.524, 0.0], [0.0, 0.0, 50.237]], "sites_fractional": [["Ga", 0.0068, 0.5086, 0.5596], ["Ga", 0.1613, 0.8517, 0.559], ["Ga", 0.0123, 0.9873, 0.559], ["Ga", 0.181, 0.3291, 0.5581], ["Ga", 0.3366, 0.6672, 0.5615], ["Ga", 0.3263, 0.1785, 0.5556], ["Ga", 0.4774, 0.4731, 0.5589], ["Ga", 0.6731, 0.8292, 0.5612], ["Ga", 0.5024, 0.0052, 0.5586], ["Ga", 0.6695, 0.3319, 0.5603], ["Ga", 0.8286, 0.6577, 0.5507], ["Ga", 0.8405, 0.1628, 0.5613], ["N", 0.174, 0.6805, 0.5482], ["N", 0.3354, 0.009, 0.5459], ["N", 0.1555, 0.1581, 0.5426], ["N", 0.3328, 0.5056, 0.5446], ["N", 0.5055, 0.8349, 0.548], ["N", 0.5061, 0.3301, 0.5435], ["N", 0.6557, 0.6527, 0.5478], ["N", 0.8408, 0.9942, 0.5477], ["N", 0.6752, 0.1671, 0.5466], ["N", 0.836, 0.4946, 0.545], ["N", 0.991, 0.8215, 0.5417], ["N", 0.0093, 0.3373, 0.5485], ["Ga", 0.1685, 0.6693, 0.5083], ["Ga", 0.3341, 0.0014, 0.507], ["Ga", 0.1648, 0.1656, 0.5052], ["Ga", 0.333, 0.5014, 0.5066], ["Ga", 0.5005, 0.8332, 0.5082], ["Ga", 0.5016, 0.3333, 0.506], ["Ga", 0.6628, 0.665, 0.507], ["Ga", 0.8352, 0.9997, 0.5083], ["Ga", 0.668, 0.1671, 0.5078], ["Ga", 0.8335, 0.4969, 0.5062], ["Ga", 0.0006, 0.834, 0.5045], ["Ga", 0.0013, 0.3334, 0.5083], ["N", 0.0, 0.5, 0.4941], ["N", 0.1667, 0.8333, 0.4941], ["N", 0.0, 0.0, 0.4941], ["N", 0.1667, 0.3333, 0.4941], ["N", 0.3333, 0.6667, 0.4941], ["N", 0.3333, 0.1667, 0.4941], ["N", 0.5, 0.5, 0.4941], ["N", 0.6667, 0.8333, 0.4941], ["N", 0.5, 0.0, 0.4941], ["N", 0.6667, 0.3333, 0.4941], ["N", 0.8333, 0.6667, 0.4941], ["N", 0.8333, 0.1667, 0.4941], ["Ga", 0.0, 0.5, 0.4551], ["Ga", 0.1667, 0.8333, 0.4551], ["Ga", 0.0, 0.0, 0.4551], ["Ga", 0.1667, 0.3333, 0.4551], ["Ga", 0.3333, 0.6667, 0.4551], ["Ga", 0.3333, 0.1667, 0.4551], ["Ga", 0.5, 0.5, 0.4551], ["Ga", 0.6667, 0.8333, 0.4551], ["Ga", 0.5, 0.0, 0.4551], ["Ga", 0.6667, 0.3333, 0.4551], ["Ga", 0.8333, 0.6667, 0.4551], ["Ga", 0.8333, 0.1667, 0.4551], ["N", 0.1667, 0.6667, 0.4424], ["N", 0.3333, 1.0, 0.4424], ["N", 0.1667, 0.1667, 0.4424], ["N", 0.3333, 0.5, 0.4424], ["N", 0.5, 0.8333, 0.4424], ["N", 0.5, 0.3333, 0.4424], ["N", 0.6667, 0.6667, 0.4424], ["N", 0.8333, 1.0, 0.4424], ["N", 0.6667, 0.1667, 0.4424], ["N", 0.8333, 0.5, 0.4424], ["N", 0.0, 0.8333, 0.4424], ["N", 1.0, 0.3333, 0.4424], ["Ga", 0.1667, 0.6667, 0.4034], ["Ga", 0.3333, 1.0, 0.4034], ["Ga", 0.1667, 0.1667, 0.4034], ["Ga", 0.3333, 0.5, 0.4034], ["Ga", 0.5, 0.8333, 0.4034], ["Ga", 0.5, 0.3333, 0.4034], ["Ga", 0.6667, 0.6667, 0.4034], ["Ga", 0.8333, 1.0, 0.4034], ["Ga", 0.6667, 0.1667, 0.4034], ["Ga", 0.8333, 0.5, 0.4034], ["Ga", 0.0, 0.8333, 0.4034], ["Ga", 1.0, 0.3333, 0.4034], ["N", 0.0, 0.5, 0.3907], ["N", 0.1667, 0.8333, 0.3907], ["N", 0.0, 0.0, 0.3907], ["N", 0.1667, 0.3333, 0.3907], ["N", 0.3333, 0.6667, 0.3907], ["N", 0.3333, 0.1667, 0.3907], ["N", 0.5, 0.5, 0.3907], ["N", 0.6667, 0.8333, 0.3907], ["N", 0.5, 0.0, 0.3907], ["N", 0.6667, 0.3333, 0.3907], ["N", 0.8333, 0.6667, 0.3907], ["N", 0.8333, 0.1667, 0.3907], ["Ga", 0.0, 0.5, 0.3517], ["Ga", 0.1667, 0.8333, 0.3517], ["Ga", 0.0, 0.0, 0.3517], ["Ga", 0.1667, 0.3333, 0.3517], ["Ga", 0.3333, 0.6667, 0.3517], ["Ga", 0.3333, 0.1667, 0.3517], ["Ga", 0.5, 0.5, 0.3517], ["Ga", 0.6667, 0.8333, 0.3517], ["Ga", 0.5, 0.0, 0.3517], ["Ga", 0.6667, 0.3333, 0.3517], ["Ga", 0.8333, 0.6667, 0.3517], ["Ga", 0.8333, 0.1667, 0.3517], ["N", 0.1667, 0.6667, 0.339], ["N", 0.3333, 1.0, 0.339], ["N", 0.1667, 0.1667, 0.339], ["N", 0.3333, 0.5, 0.339], ["N", 0.5, 0.8333, 0.339], ["N", 0.5, 0.3333, 0.339], ["N", 0.6667, 0.6667, 0.339], ["N", 0.8333, 1.0, 0.339], ["N", 0.6667, 0.1667, 0.339], ["N", 0.8333, 0.5, 0.339], ["N", 0.0, 0.8333, 0.339], ["N", 1.0, 0.3333, 0.339], ["H", 0.3333, 1.0, 0.3187], ["H", 0.1667, 0.1667, 0.3187], ["H", 0.3333, 0.5, 0.3187], ["H", 0.5, 0.8333, 0.3187], ["H", 0.6667, 0.6667, 0.3187], ["H", 0.6667, 0.1667, 0.3187], ["H", 0.8333, 0.5, 0.3187], ["H", 0.0, 0.8333, 0.3187], ["H", 1.0, 0.3333, 0.3187], ["Ga", 0.0209, 0.499, 0.9993], ["Ga", 0.1704, 0.831, 0.9991], ["Ga", 0.0026, 0.001, 0.9981], ["Ga", 0.1705, 0.3551, 0.0018], ["Ga", 0.3163, 0.6479, 0.0001], ["Ga", 0.3349, 0.1718, 0.9979], ["Ga", 0.5037, 0.4927, 0.001], ["Ga", 0.6665, 0.8319, 0.9999], ["Ga", 0.5018, 0.9996, 0.0057], ["Ga", 0.6745, 0.3292, 0.9958], ["Ga", 0.8394, 0.6658, 0.0063], ["Ga", 0.8462, 0.1662, 0.9952], ["N", 0.168, 0.6707, 0.0149], ["N", 0.334, 0.0029, 0.0119], ["N", 0.168, 0.1753, 0.0107], ["N", 0.3458, 0.5027, 0.0153], ["N", 0.4921, 0.8249, 0.0116], ["N", 0.5071, 0.3276, 0.0125], ["N", 0.6703, 0.6649, 0.0128], ["N", 0.8348, 0.9962, 0.0121], ["N", 0.6744, 0.1626, 0.0116], ["N", 0.8438, 0.499, 0.0109], ["N", 0.006, 0.8361, 0.0126], ["N", 0.9956, 0.3289, 0.0146], ["Ga", 0.1663, 0.6669, 0.0524], ["Ga", 0.3321, 0.0008, 0.0516], ["Ga", 0.1669, 0.1686, 0.0504], ["Ga", 0.3347, 0.5001, 0.0529], ["Ga", 0.4982, 0.8304, 0.0516], ["Ga", 0.5009, 0.3317, 0.0509], ["Ga", 0.6655, 0.6664, 0.0521], ["Ga", 0.8343, 0.0012, 0.0506], ["Ga", 0.6705, 0.1684, 0.0509], ["Ga", 0.8348, 0.4974, 0.0512], ["Ga", 0.0024, 0.8357, 0.0519], ["Ga", 0.9985, 0.332, 0.0522], ["N", 0.0, 0.5, 0.0644], ["N", 0.1667, 0.8333, 0.0644], ["N", 0.0, 0.0, 0.0644], ["N", 0.1667, 0.3333, 0.0644], ["N", 0.3333, 0.6667, 0.0644], ["N", 0.3333, 0.1667, 0.0644], ["N", 0.5, 0.5, 0.0644], ["N", 0.6667, 0.8333, 0.0644], ["N", 0.5, 0.0, 0.0644], ["N", 0.6667, 0.3333, 0.0644], ["N", 0.8333, 0.6667, 0.0644], ["N", 0.8333, 0.1667, 0.0644], ["Ga", 0.0, 0.5, 0.1034], ["Ga", 0.1667, 0.8333, 0.1034], ["Ga", 0.0, 0.0, 0.1034], ["Ga", 0.1667, 0.3333, 0.1034], ["Ga", 0.3333, 0.6667, 0.1034], ["Ga", 0.3333, 0.1667, 0.1034], ["Ga", 0.5, 0.5, 0.1034], ["Ga", 0.6667, 0.8333, 0.1034], ["Ga", 0.5, 0.0, 0.1034], ["Ga", 0.6667, 0.3333, 0.1034], ["Ga", 0.8333, 0.6667, 0.1034], ["Ga", 0.8333, 0.1667, 0.1034], ["N", 0.1667, 0.6667, 0.1161], ["N", 0.3333, 1.0, 0.1161], ["N", 0.1667, 0.1667, 0.1161], ["N", 0.3333, 0.5, 0.1161], ["N", 0.5, 0.8333, 0.1161], ["N", 0.5, 0.3333, 0.1161], ["N", 0.6667, 0.6667, 0.1161], ["N", 0.8333, 1.0, 0.1161], ["N", 0.6667, 0.1667, 0.1161], ["N", 0.8333, 0.5, 0.1161], ["N", 0.0, 0.8333, 0.1161], ["N", 1.0, 0.3333, 0.1161], ["Ga", 0.1667, 0.6667, 0.1551], ["Ga", 0.3333, 1.0, 0.1551], ["Ga", 0.1667, 0.1667, 0.1551], ["Ga", 0.3333, 0.5, 0.1551], ["Ga", 0.5, 0.8333, 0.1551], ["Ga", 0.5, 0.3333, 0.1551], ["Ga", 0.6667, 0.6667, 0.1551], ["Ga", 0.8333, 1.0, 0.1551], ["Ga", 0.6667, 0.1667, 0.1551], ["Ga", 0.8333, 0.5, 0.1551], ["Ga", 0.0, 0.8333, 0.1551], ["Ga", 1.0, 0.3333, 0.1551], ["N", 0.0, 0.5, 0.1678], ["N", 0.1667, 0.8333, 0.1678], ["N", 0.0, 0.0, 0.1678], ["N", 0.1667, 0.3333, 0.1678], ["N", 0.3333, 0.6667, 0.1678], ["N", 0.3333, 0.1667, 0.1678], ["N", 0.5, 0.5, 0.1678], ["N", 0.6667, 0.8333, 0.1678], ["N", 0.5, 0.0, 0.1678], ["N", 0.6667, 0.3333, 0.1678], ["N", 0.8333, 0.6667, 0.1678], ["N", 0.8333, 0.1667, 0.1678], ["Ga", 0.0, 0.5, 0.2068], ["Ga", 0.1667, 0.8333, 0.2068], ["Ga", 0.0, 0.0, 0.2068], ["Ga", 0.1667, 0.3333, 0.2068], ["Ga", 0.3333, 0.6667, 0.2068], ["Ga", 0.3333, 0.1667, 0.2068], ["Ga", 0.5, 0.5, 0.2068], ["Ga", 0.6667, 0.8333, 0.2068], ["Ga", 0.5, 0.0, 0.2068], ["Ga", 0.6667, 0.3333, 0.2068], ["Ga", 0.8333, 0.6667, 0.2068], ["Ga", 0.8333, 0.1667, 0.2068], ["N", 0.1667, 0.6667, 0.2195], ["N", 0.3333, 1.0, 0.2195], ["N", 0.1667, 0.1667, 0.2195], ["N", 0.3333, 0.5, 0.2195], ["N", 0.5, 0.8333, 0.2195], ["N", 0.5, 0.3333, 0.2195], ["N", 0.6667, 0.6667, 0.2195], ["N", 0.8333, 1.0, 0.2195], ["N", 0.6667, 0.1667, 0.2195], ["N", 0.8333, 0.5, 0.2195], ["N", 0.0, 0.8333, 0.2195], ["N", 1.0, 0.3333, 0.2195], ["H", 0.3333, 1.0, 0.2398], ["H", 0.1667, 0.1667, 0.2398], ["H", 0.3333, 0.5, 0.2398], ["H", 0.5, 0.8333, 0.2398], ["H", 0.6667, 0.6667, 0.2398], ["H", 0.6667, 0.1667, 0.2398], ["H", 0.8333, 0.5, 0.2398], ["H", 0.0, 0.8333, 0.2398], ["H", 1.0, 0.3333, 0.2398], ["O", 0.4353, 0.9376, 0.8523], ["La", 0.9127, 0.982, 0.6229], ["O", 0.6476, 0.824, 0.9641], ["N", 0.3876, 0.9222, 0.7559], ["O", 0.1314, 0.0173, 0.8522], ["O", 0.0341, 0.423, 0.9047], ["La", 0.8623, 0.008, 0.754], ["La", 0.9305, 0.4606, 0.8626], ["La", 0.4195, 0.9168, 0.8012], ["O", 0.9967, 0.5399, 0.5954], ["La", 0.9282, 0.6614, 0.8035], ["La", 0.2708, 0.6702, 0.6848], ["La", 0.5247, 0.3465, 0.8071], ["O", 0.7121, 0.3875, 0.8954], ["O", 0.0128, 0.979, 0.9621], ["N", 0.1452, 0.801, 0.7], ["O", 0.8883, 0.8708, 0.7952], ["N", 0.9654, 0.8042, 0.6469], ["O", 0.2106, 0.5576, 0.7289], ["O", 0.6947, 0.8199, 0.5978], ["O", 0.7324, 0.0509, 0.9018], ["La", 0.7058, 0.5698, 0.7434], ["O", 0.716, 0.9561, 0.6493], ["La", 0.7199, 0.8174, 0.6915], ["N", 0.35, 0.6928, 0.9087], ["O", 0.482, 0.3774, 0.7359], ["N", 0.6569, 0.3538, 0.5969], ["La", 0.1444, 0.6334, 0.9311], ["La", 0.9211, 0.6256, 0.6795], ["La", 0.1144, 0.0439, 0.8056], ["La", 0.4389, 0.1946, 0.612], ["N", 0.0575, 0.1124, 0.9081], ["La", 0.2866, 0.4255, 0.6258], ["N", 0.6927, 0.3226, 0.9596], ["O", 0.3994, 0.6679, 0.7927], ["O", 0.4971, 0.6178, 0.8565], ["N", 0.1794, 0.5021, 0.9735], ["La", 0.5571, 0.8429, 0.8785], ["La", 0.2315, 0.2659, 0.749], ["La", 0.51, 0.1749, 0.7457], ["La", 0.6569, 0.769, 0.81], ["N", 0.3255, 0.3187, 0.5837], ["N", 0.5102, 0.8227, 0.6979], ["O", 0.1697, 0.8569, 0.8082], ["N", 0.3233, 0.2179, 0.7851], ["O", 0.0945, 0.7698, 0.9033], ["O", 0.1299, 0.3075, 0.847], ["La", 0.9796, 0.4348, 0.7517], ["La", 0.4489, 0.746, 0.7455], ["O", 0.3461, 0.649, 0.5986], ["O", 0.8626, 0.6201, 0.8502], ["La", 0.8293, 0.9489, 0.9339], ["O", 0.1643, 0.6088, 0.8506], ["O", 0.8543, 0.1566, 0.5975], ["O", 0.7774, 0.426, 0.651], ["La", 0.4795, 0.6363, 0.9387], ["La", 0.5136, 0.3186, 0.9345], ["La", 0.1758, 0.4659, 0.8092], ["La", 0.1809, 0.9696, 0.9311], ["O", 0.4833, 0.0091, 0.595], ["O", 0.0784, 0.5645, 0.6517], ["O", 0.7405, 0.331, 0.7478], ["O", 0.1805, 0.8103, 0.9633], ["La", 0.6371, 0.0573, 0.6865], ["N", 0.3808, 0.119, 0.9016], ["La", 0.1485, 0.85, 0.7453], ["La", 0.2767, 0.216, 0.8756], ["O", 0.486, 0.4722, 0.9652], ["O", 0.6716, 0.963, 0.7881], ["N", 0.0293, 0.2627, 0.7745], ["N", 0.1046, 0.9371, 0.589], ["O", 0.3168, 0.1681, 0.9613], ["La", 0.5696, 0.1699, 0.8707], ["O", 0.75, 0.8924, 0.8516], ["O", 0.2984, 0.4667, 0.6717], ["O", 0.4999, 0.3191, 0.8528], ["La", 0.8968, 0.3551, 0.6241], ["N", 0.6996, 0.5944, 0.6956], ["La", 0.1904, 0.8401, 0.8609], ["La", 0.1255, 0.7593, 0.6209], ["O", 0.0614, 0.2241, 0.6407], ["O", 0.2234, 0.19, 0.6986], ["La", 0.6969, 0.5388, 0.6245], ["O", 0.6655, 0.7284, 0.9084], ["La", 0.2689, 0.5108, 0.8775], ["La", 0.5233, 0.8628, 0.6201], ["O", 0.3574, 0.4066, 0.9117], ["O", 0.0844, 0.0229, 0.752], ["La", 0.8002, 0.211, 0.8034], ["O", 0.5731, 0.1691, 0.7994], ["N", 0.8479, 0.0889, 0.7077], ["O", 0.6856, 0.7748, 0.7406], ["O", 0.3366, 0.8873, 0.647], ["La", 0.925, 0.1017, 0.8676], ["La", 0.4733, 0.3852, 0.6869], ["La", 0.0732, 0.2578, 0.6858], ["O", 0.949, 0.6371, 0.7554], ["La", 0.6697, 0.5766, 0.8747], ["O", 0.6799, 0.5747, 0.7935], ["La", 0.8123, 0.2683, 0.9285], ["La", 0.2465, 0.9989, 0.6778], ["N", 0.9037, 0.1776, 0.9595], ["La", 0.1468, 0.2622, 0.9425], ["N", 0.9599, 0.4593, 0.8045], ["O", 0.4802, 0.1474, 0.6971], ["O", 0.8001, 0.2242, 0.8507], ["N", 0.4721, 0.3844, 0.6378]]}, "definitions": "The barrier for holes is the channel's valence edge less the insulator's, and that for electrons is the insulator's conduction edge less the channel's. By our own rule, the glass's valence edge passes over one filled level for every 20 anions, which in oxides usually puts it 0.2 to 0.7 eV under the highest, and with nitrogen can put it further. Its conduction edge passes over up to as many empty levels that are spread over fewer than ten atoms.", "run_times": ["r²SCAN and HSE06 on the channel's crystal (4 atoms): 11 s on 16 vCPUs (Intel Xeon).", "melt, quench and vibrations of the glass with PET-MAD, 6 runs (92 atoms): 809 to 1,671 s each on 4 vCPUs (AMD EPYC, Intel Xeon).", "r²SCAN relaxation of the glass in the DFT code, 6 runs (92 atoms): 412 to 1,314 s each on 16 vCPUs (AMD EPYC).", "levels of the glass in the DFT code, once with HSE06 and twice with dielectric-dependent PBE0, 6 runs (92 atoms): 327 to 481 s each on 16 vCPUs (AMD EPYC).", "melt and quench of the insulator on the channel with PET-MAD, 10 runs (275 atoms): 1,224 to 1,689 s each on 16 vCPUs (AMD EPYC).", "r²SCAN relaxation of the stack in the DFT code, 10 runs (365 atoms): 726 to 2,485 s each on 16 vCPUs (AMD EPYC, Intel Xeon)."]}